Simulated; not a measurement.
{"title": "Selective deposition: Hf(NMe₂)₄ [tetrakis(dimethylamido)hafnium] on a layer of the inhibitor toluidine [p-toluidine] on bare W(110)", "layer": {"each_molecule_binds_by": "toluidine → C₇H₈N* + ½ H₂", "molecules_in_the_full_cell": 3, "molecules_per_nm2": 2.0, "note": "The layer is taken as given here, whether or not it would form and last at a process's temperature."}, "notation": "A star marks what is bound to the surface, and an inhibitor's group is written as its formula in square brackets.", "series": [{"series": "Selective deposition: Hf(NMe₂)₄ [tetrakis(dimethylamido)hafnium] on a layer of toluidine [p-toluidine] on each surface", "what_changes": "the surface"}, {"series": "Selective deposition: each precursor on a layer of toluidine [p-toluidine] on bare W(110)", "what_changes": "the precursor"}, {"series": "Selective deposition: Hf(NMe₂)₄ [tetrakis(dimethylamido)hafnium] on a layer of each inhibitor on bare W(110)", "what_changes": "the inhibitor"}], "method": {"slab": "The slab was cut from the bulk crystal, with 4 atomic layers. The lowest 2 are held at the bulk's places. Its pattern was then repeated in a wider cell. Learned potentials proposed the layer's packing. For this record DFT relaxed all but the 42 held atoms of the slab's 132 (W₈₄C₂₁H₂₄N₃), in a periodic cell of 12.94 by 12.94 Å at 118° (1.48 nm²) that is 30 Å high. Those atoms and that height are the full layer's.", "dft": "Plane-wave PAW DFT, with a cutoff of 510 eV (around which the plane waves fade out), a 2×2 mesh of k-points shifted from Γ by 0.5 and 0.5 of a step, Gaussian smearing of 0.2 eV and a dipole correction. Each gas is one molecule in a box, at the same cutoff. Structures were converged on r²SCAN+rVV10's own forces, to 0.05 eV/Å, or at worst 0.1, unless a doubt says otherwise, by our optimiser, in which a learned potential only chooses the next point. Each energy is then a single point with a search for lower electronic states, magnetic ones included. The values in optB88-vdW and rev-vdW-DF2 are such single points on r²SCAN+rVV10's structures, and not those methods' own minima or saddles.", "search": "The structures were proposed by the potential PET-MAD (PET-MAD-S 1.6, learned from r²SCAN without spin), with D3(BJ) added. For binding, the whole precursor was dropped on the layer from up to 32 starts, and the lowest were briefly annealed with the layer. A reaction's own start counts as bound too, unless the potential's way in to it has a hump that would hinder it. A lower start behind such a hump is noted, or listed as a reaction if it binds by over 1.8 eV. Each search's energies count from the lowest, in DFT, of a few forms of the layer alone, among them any lower one that it had itself made. These reactions were searched, unless a note says otherwise: the sort that is fastest on the clean face and up to two others, at the roomiest places that the layer leaves, and the likeliest of a few sorts of attack on the inhibitor. For each, the precursor was lowered into the layer from up to 32 starts, held with its bonds half made, and annealed. The lowest structures were climbed to saddles, or scanned along those bonds. Where the top was low, the precursor was also drawn back out by stages, to look for a higher point on its way in. DFT then converged the best path's top and its products, but didn't follow the path between them. A saddle has a negative curvature in DFT along the reacting bonds, and may have soft unstable motions besides. Where none was reached, the top is a structure that springs held, without the springs' energy, which can lie above or below the true saddle. Where the way in has a top too, the values are for the one whose free energy at 500 K is estimated to be higher, and each rate takes whichever is higher by its own method and temperature. A second learned potential also annealed some of the best structures, and its structure is used where DFT found that clearly lower. A lower pose or path, or another reaction altogether, may exist.", "states": "All of these are r²SCAN+rVV10's, unless a key names another method. An atom's number is its place in the cell, and a bonded neighbour is any atom within about 1.3 times the sum of the covalent radii, which at a saddle can be a mere contact. Energies count from the surface before the step, with any arriving gas far away. The dipole is the whole cell's, and is positive where its positive end is on top. The room above a site is the mean distance to the inhibitors' nearest heavy atom from points 1.5, 3 and 4.5 Å above it, each counted up to 6 Å. Positions are those of the precursor and the atoms that hold it, with the vacuum along +z.", "rates": "Rates are by transition-state theory, from each named method's energies on r²SCAN+rVV10's structures, with a value for each temperature. The spread is the range of the methods' logarithms. rev-vdW-DF2 and optB88-vdW are close kin, so their agreement shows little. Gases are ideal, with their translation, rigid rotation, symmetry number and spin. Estimated vibrations come from a rule of ours, which turns a gas's rigid motions into soft vibrations and is fitted to calculated ones, so their prefactors are only typical ones. On 919 calculated states, most of them outside that fit, it misses the free energy's thermal part by 12% on average (about 13-fold in a rate at 280 °C), and by far more with bulky ligands, so it's shifted to match a like calculated state where there is one. For a bulky precursor that is bonded or reacting on an insulator's layer, that shift instead comes from fits of ours to how tightly its structure is held, made on about 4,000 calculated states. With each face left out in turn, they miss those states' thermal part by 5% on average (about threefold in a rate at 250 °C). They're less sure in the most crowded states, and at a top that is no saddle. On a conductor's layer the same fits are used, and are less sure, since they were made on insulators. They're corrected there by half of their mean miss on the clean face, for that precursor or else for others. Every site is taken to cover 0.2 nm², to match the calculated one, to ignore its neighbours and to trap each molecule that strikes it while it's empty. Desorption follows from that by detailed balance. “At once” marks a constant over kT/h, about 10¹³ s⁻¹, where this theory fails and no spread is given. A reaction's rate is how fast an unreacted site is converted for good, if that were its only reaction. A product can fall back until its by-product leaves, or until a further step uses it up, which is assumed to take a second. Only the time that a site spends unreacted is counted, so a rate can exceed that step's. An H atom that splits off an arriving molecule on a metal is assumed not to return. The rate includes the wait for a molecule, so it can't exceed the collisions, and methods that all reach that limit may still differ on the barrier. Tunnelling, other conformers and a weakly bound molecule's free gliding are left out, so the spread isn't the whole error. These are single steps on an ideal face, and not rates of growth."}, "known_errors": ["This method's transition states missed our check against measurements: r²SCAN+rVV10 put 18 of 19, mostly of small molecules on silicon and metals, lower against the gas than experiments do, and was off by 0.38 eV on average (76% of their mean size, or 3.7 decades in a rate at 250 °C), and rev-vdW-DF2 by 0.30 eV (59%). A second check judged r²SCAN+rVV10's mean errors by pass marks that we fixed beforehand. Its measurements are mostly of small molecules, and its desorptions mostly of weakly bound ones, near 200 K. The 55 free-energy barriers to desorption from metals were 22% off, mostly too high, which passes, but is no better than guessing one value for all (rev-vdW-DF2 was 30% off, mostly too low, and misses). Without Au and Ag r²SCAN+rVV10's error is 32%, which would miss. The 31 on bare oxides and graphite were 18% off, which passes (rev-vdW-DF2 was 29% off, and misses). The 20 prefactors of desorption were 1.5 decades off, mostly too high, which only just passes, but is no better than guessing one value for all. The 16 free-energy barriers to a first reaction on metals were 26% off, mostly too low, which misses (rev-vdW-DF2 was 26% off, mostly too low, and misses). The 14 free-energy barriers to a layer's decomposition on metals were 51% off, mostly too high, which misses, and is no better than guessing one value for all (rev-vdW-DF2 was 50% off, and misses). The worst was four times too high, in a perfect layer that left its fragments no free site, and 3 more layers gave no value. The 10 chances that a precursor reacts at a collision were 4.2 decades off, too high in 8, which misses, and is no better than guessing one value for all (rev-vdW-DF2 was 4.0 decades off, too high in 8, and misses). About half of those references are our estimates from the dose that saturates a face, whereas the calculation is for its best site. The 12 chances that H₂ or CH₄ reacts at a collision with a metal were 1.6 decades off, too high in 12, which passes (rev-vdW-DF2 was 1.0 decades off, too high in 10, and passes). The 43 full layers' densities were 27% off, which misses. On metals the outcome was right for 42 of 43 molecules that react on heating, and 18 of 27 that leave whole, which misses. Another 5 of its slowest cases hadn't ended. No rate was checked for a precursor of Mo, Ru or Hf, on a native oxide, or for any precursor on a layer.", "The layer is one packing in a small periodic cell, on an ideal slab, and a missing molecule repeats in every cell. A real layer has a range of gaps, and boundaries and dirt, and can spread aside to make room. A co-reactant can also change it, as by hydrolysing a silane's remaining ligands. So these numbers don't say whether a real film grows. No barrier in a layer has been checked against a measurement.", "Forty cases on layers were searched again, from another seed and with twice the effort. In r²SCAN+rVV10, 76 bound states moved by 0.06 eV on average (5% of the binding), and three were lower by 0.2 to 0.9 eV. 126 reactions' tops moved by 0.15 eV (13% of their mean distance from the gas's level): 12 were lower by 0.2 to 1.3 eV, and 14 higher by 0.2 to 1.0. So the fastest rate at 250 °C moved over a hundredfold on 17 of 75 faces. Both searches share their potentials and their rules for sites, and can miss the same path.", "Outside the rates, energies are electronic ones, extrapolated to no smearing, with no zero-point, thermal or entropy terms and no spin–orbit coupling. They hold for this slab and coverage, and the slab's size wasn't varied for this case.", "These are calculated steps on ideal slabs, and no forecast of whether or where a film grows, even where the methods agree. A rule that we built on such steps called 22 of 50 published cases of selective deposition rightly (44%), where always saying “no selectivity” gets 25."], "on_the_full_layer": {"the_layer_alone": {"room_above_the_roomiest_site_Å": 2.6, "work_function_eV": 2.56, "dipole_e_Å": 2.05}, "binding": {"value": {"quantity": "adsorption energy of the whole precursor, which is negative where it binds", "eV": {"r²SCAN+rVV10": -0.98, "optB88-vdW": -1.12, "rev-vdW-DF2": -0.83}, "agreement": "The slab's 3 methods with dispersion agree on the sign, and span 0.29 eV, or 30% of r²SCAN+rVV10's value."}, "held_by": "no bond or hydrogen bond, going by distances", "shortest_distances_Å": {"its H to an inhibitor's H": 2.1}, "height_of_its_Hf_above_the_undisturbed_layer's_highest_heavy_atom_Å": 3.7, "bader_charge_of_the_bound_molecule_e": 0.0}, "reactions": [{"sort": "scission of one of its C–H bonds", "equation": "Hf(NMe₂)₄ → C₈H₂₃HfN₄* + H*, by C–H scission", "outcome": "DFT converged a saddle.", "doubts": ["Some of these results are doubtful; see the notes after them."], "values": [{"quantity": "energy of the saddle, from the layer and the gas apart", "eV": {"r²SCAN+rVV10": 0.81, "optB88-vdW": 0.71, "rev-vdW-DF2": 0.95}, "agreement": "The slab's 3 methods with dispersion agree on the sign, and span 0.24 eV, or 30% of r²SCAN+rVV10's value."}, {"quantity": "barrier, from the bound precursor to the saddle", "eV": {"r²SCAN+rVV10": 1.8, "optB88-vdW": 1.83, "rev-vdW-DF2": 1.78}, "agreement": "The slab's 3 methods with dispersion span 0.05 eV, or 3% of r²SCAN+rVV10's value."}, {"quantity": "that top less the same reaction's on the clean face, each from its own reactants apart, in its own cell and at its own best site, which needn't be the same one", "eV": {"r²SCAN+rVV10": 4.43, "optB88-vdW": 3.63, "rev-vdW-DF2": 3.99}, "agreement": "The slab's 3 methods with dispersion agree on the sign, and span 0.80 eV, or 18% of r²SCAN+rVV10's value."}, {"quantity": "reaction energy with all the products on the surface, from the layer and the gas apart", "eV": {"r²SCAN+rVV10": 0.24, "optB88-vdW": 0.24, "rev-vdW-DF2": 0.47}, "agreement": "The slab's 3 methods with dispersion agree on the sign, and span 0.23 eV, or 96% of r²SCAN+rVV10's value."}], "states": [{"state": "the reaction's top", "energy_eV": 0.81, "lengths_Å": {"C163–H169": 1.58, "H169–W69": 1.85, "C163–W69": 2.61}, "height_of_its_Hf_above_the_undisturbed_layer's_highest_heavy_atom_Å": 3.0, "bonded_neighbours_Å": {"W69": "H169 1.85, C163 2.61, 10 W at 2.67 to 3.18", "C163": "H167 1.08, H168 1.09, N162 1.44, W69 2.61", "H169": "W69 1.85"}, "bader_charges_e": {"W69": 0.23, "C163": 0.17, "H169": -0.21}, "work_function_eV": 2.55, "dipole_e_Å": 2.05}, {"state": "the products on the surface", "energy_eV": 0.24, "lengths_Å": {"C163–H169": 2.44, "H169–W69": 1.92, "C163–W69": 2.34}, "height_of_its_Hf_above_the_undisturbed_layer's_highest_heavy_atom_Å": 2.8, "bonded_neighbours_Å": {"W69": "H169 1.92, C163 2.34, 10 W at 2.72 to 3.25", "C163": "H167 1.09, H168 1.10, N162 1.49, W69 2.34, Hf133 2.59", "H169": "W74 1.85, W69 1.92, W73 1.97"}, "bader_charges_e": {"W69": 0.42, "C163": -0.08, "H169": -0.47}, "work_function_eV": 2.66, "dipole_e_Å": 1.97}], "notes_on_the_results": {"doubts": ["Its saddle wasn't followed down to the reactants and the products.", "The search moved inhibitors by up to 1.9 Å across the face, and the energies include that. No barrier to those moves was calculated, so the layer may block more than this shows."]}}, {"sort": "scission of its Hf–NMe₂ bond", "equation": "Hf(NMe₂)₄ → Hf(NMe₂)₃* + NMe₂*, where the product has changes beyond this equation (1 N–H bond formed with the surface's H)", "outcome": "DFT converged a saddle.", "doubts": ["Some of these results are doubtful; see the notes after them."], "values": [{"quantity": "energy of the saddle, from the layer and the gas apart", "eV": {"r²SCAN+rVV10": 1.3, "optB88-vdW": 1.09, "rev-vdW-DF2": 1.46}, "agreement": "The slab's 3 methods with dispersion agree on the sign, and span 0.37 eV, or 28% of r²SCAN+rVV10's value."}, {"quantity": "barrier, from the bound precursor to the saddle", "eV": {"r²SCAN+rVV10": 2.28, "optB88-vdW": 2.21, "rev-vdW-DF2": 2.29}, "agreement": "The slab's 3 methods with dispersion span 0.08 eV, or 4% of r²SCAN+rVV10's value."}, {"quantity": "that top less the same reaction's on the clean face, each from its own reactants apart, in its own cell and at its own best site, which needn't be the same one", "eV": {"r²SCAN+rVV10": 4.88, "optB88-vdW": 4.05, "rev-vdW-DF2": 4.47}, "agreement": "The slab's 3 methods with dispersion agree on the sign, and span 0.83 eV, or 17% of r²SCAN+rVV10's value."}, {"quantity": "reaction energy with all the products on the surface, from the layer and the gas apart", "eV": {"r²SCAN+rVV10": -0.41, "optB88-vdW": -0.59, "rev-vdW-DF2": -0.26}, "agreement": "The slab's 3 methods with dispersion agree on the sign, and span 0.33 eV, or 80% of r²SCAN+rVV10's value."}], "states": [{"state": "the reaction's top", "energy_eV": 1.3, "lengths_Å": {"Hf133–N135": 2.8, "N135–W64": 2.36}, "height_of_its_Hf_above_the_undisturbed_layer's_highest_heavy_atom_Å": 2.6, "bonded_neighbours_Å": {"W64": "N135 2.36, 10 W at 2.73 to 3.23", "Hf133": "N144 2.02, N162 2.04, N153 2.06, N122 2.28, N135 2.80, H141 2.30, H138 2.30, C136 2.82, C154 2.83", "N135": "C134 1.44, C136 1.45, W64 2.36, Hf133 2.80"}, "bader_charges_e": {"W64": 0.3, "Hf133": 2.43, "N135": -1.18}, "work_function_eV": 2.52, "dipole_e_Å": 2.07}, {"state": "the products on the surface", "energy_eV": -0.41, "lengths_Å": {"Hf133–N135": 4.21, "N135–W64": 5.08}, "height_of_its_Hf_above_the_undisturbed_layer's_highest_heavy_atom_Å": 2.7, "bonded_neighbours_Å": {"W64": "10 W at 2.62 to 3.11", "Hf133": "N162 2.03, N144 2.03, N153 2.04, N122 2.06, C121 2.71, C163 2.87", "N135": "H129 1.02, C134 1.45, C136 1.45"}, "bader_charges_e": {"W64": -0.01, "Hf133": 2.41, "N135": -1.06}, "work_function_eV": 2.54, "dipole_e_Å": 2.07}], "notes_on_the_results": {"doubts": ["Its saddle wasn't followed down to the reactants and the products.", "The search moved inhibitors by up to 2.9 Å across the face, and the energies include that. No barrier to those moves was calculated, so the layer may block more than this shows.", "Bonds that the equation doesn't show have changed in the products on the surface (H129–N135 formed, and N122–H129 parted), and its energy includes that."]}}, {"sort": "an attack at the inhibitor's own N–H", "equation": "[C₇H₇N]H* + Hf(NMe₂)₄ → [C₇H₇N]Hf(NMe₂)₃* + HNMe₂", "outcome": "DFT converged a saddle, which in the learned potential leads from the whole precursor to the products. On the way in between the inhibitors, the potential found no hump that lay above both its own top of the reaction and a level 1.1 eV under the gas.", "values": [{"quantity": "energy of the saddle, from the layer and the gas apart", "eV": {"r²SCAN+rVV10": -0.31, "optB88-vdW": -0.39, "rev-vdW-DF2": -0.14}, "agreement": "The slab's 3 methods with dispersion agree on the sign, and span 0.25 eV, or 81% of r²SCAN+rVV10's value."}, {"quantity": "barrier, from the bound precursor to the saddle", "eV": {"r²SCAN+rVV10": 0.67, "optB88-vdW": 0.73, "rev-vdW-DF2": 0.68}, "agreement": "The slab's 3 methods with dispersion span 0.06 eV, or 9% of r²SCAN+rVV10's value."}, {"quantity": "reaction energy with all the products on the surface, from the layer and the gas apart", "eV": {"r²SCAN+rVV10": -0.93, "optB88-vdW": -0.93, "rev-vdW-DF2": -0.61}, "agreement": "The slab's 3 methods with dispersion agree on the sign, and span 0.32 eV, or 34% of r²SCAN+rVV10's value."}, {"quantity": "reaction energy with its last product in the gas, from the layer and the gas apart", "eV": {"r²SCAN+rVV10": -0.46, "optB88-vdW": -0.5, "rev-vdW-DF2": -0.31}, "agreement": "The slab's 3 methods with dispersion agree on the sign, and span 0.19 eV, or 41% of r²SCAN+rVV10's value."}], "states": [{"state": "the reaction's top", "energy_eV": -0.31, "lengths_Å": {"H130–N135": 1.18, "Hf133–N122": 3.51, "N122–H130": 1.48, "Hf133–N135": 2.19}, "height_of_its_Hf_above_the_undisturbed_layer's_highest_heavy_atom_Å": 3.5, "bonded_neighbours_Å": {"N122": "H129 1.02, C121 1.41, W64 2.24", "H130": "N135 1.18", "Hf133": "N144 2.00, N153 2.01, N162 2.03, N135 2.19, C143 2.84", "N135": "H130 1.18, C134 1.47, C136 1.48, Hf133 2.19"}, "bader_charges_e": {"N122": -1.21, "H130": 0.49, "Hf133": 2.38, "N135": -1.22}, "work_function_eV": 1.46, "dipole_e_Å": 2.95}, {"state": "the products on the surface", "energy_eV": -0.93, "lengths_Å": {"H130–N135": 1.02, "Hf133–N122": 2.23, "N122–H130": 2.5, "Hf133–N135": 2.5}, "height_of_its_Hf_above_the_undisturbed_layer's_highest_heavy_atom_Å": 2.4, "bonded_neighbours_Å": {"N122": "H129 1.03, C121 1.44, Hf133 2.23, W64 2.44", "H130": "N135 1.02", "Hf133": "N144 2.03, N162 2.05, N153 2.10, N122 2.23, N135 2.50", "N135": "H130 1.02, C136 1.47, C134 1.47, Hf133 2.50"}, "bader_charges_e": {"N122": -1.29, "H130": 0.38, "Hf133": 2.45, "N135": -1.11}, "work_function_eV": 2.33, "dipole_e_Å": 2.23}, {"state": "the surface without what leaves", "energy_eV": -0.46, "lengths_Å": {"Hf133–N122": 2.15}, "height_of_its_Hf_above_the_undisturbed_layer's_highest_heavy_atom_Å": 2.1, "bonded_neighbours_Å": {"N122": "H129 1.03, C121 1.45, Hf133 2.15, W64 2.30", "Hf133": "N162 2.02, N144 2.03, N153 2.03, N122 2.15, C121 2.77"}, "bader_charges_e": {"N122": -1.29, "Hf133": 2.4}, "work_function_eV": 2.44, "dipole_e_Å": 2.14}], "positions_Å": {"the reaction's top": "W64 2.34 3.76 12.71; C121 0.92 3.91 14.73; N122 2.28 3.62 14.95; H129 2.40 2.61 15.08; H130 2.82 4.29 16.16; Hf133 2.17 2.95 18.40; C134 4.49 4.86 17.50; N135 3.06 4.61 17.28; C136 2.27 5.79 17.66; H137 4.81 5.77 16.98; H138 4.68 4.98 18.57; H139 5.08 4.02 17.13; H140 2.43 6.02 18.72; H141 1.21 5.63 17.47; H142 2.58 6.67 17.07; C143 -0.24 1.77 19.34; N144 0.17 2.86 18.46; C145 -0.96 3.67 18.05; H146 -0.88 1.05 18.82; H147 0.64 1.22 19.70; H148 -0.78 2.14 20.22; H149 -0.66 4.42 17.31; H150 -1.41 4.19 18.90; H151 -1.73 3.06 17.57; C152 2.40 -0.10 17.74; N153 3.03 1.18 17.98; C154 4.47 1.04 18.10; H155 1.31 0.02 17.64; H156 2.59 -0.81 18.55; H157 2.78 -0.55 16.82; H158 4.96 2.02 18.22; H159 4.74 0.43 18.98; H160 4.90 0.58 17.21; C161 3.93 3.19 20.96; N162 2.69 3.49 20.28; C163 1.76 4.17 21.18; H164 4.63 2.67 20.30; H165 4.42 4.11 21.32; H166 3.76 2.55 21.84; H167 0.82 4.39 20.67; H168 1.54 3.56 22.07; H169 2.18 5.12 21.53"}}], "rates": {"celsius": [150, 250, 350], "gas_pressure_Pa": 10, "log10_collisions_with_a_site_per_second": [4.1, 4.1, 4.0], "the_whole_molecule": {"vibrations": "estimated", "entropy_of_adsorption_J_per_mol_K_at_250_C_and_1_bar": -215, "desorption": {"log10_prefactor_per_second_at_250_C": 19.1, "arrhenius_activation_energy_eV_at_250_C": {"r²SCAN+rVV10": 0.87, "rev-vdW-DF2": 0.71, "optB88-vdW": 1.01}, "log10_rate_constant_per_second": {"r²SCAN+rVV10": [8.7, 10.7, 12.1], "rev-vdW-DF2": [10.6, 12.2, "at once"], "optB88-vdW": [7.1, 9.4, 10.9], "spread": [3.5, 2.8, null]}}, "log10_share_of_sites_taken_if_it_did_not_react": {"r²SCAN+rVV10": [-4.6, -6.6, -8.0], "rev-vdW-DF2": [-6.5, -8.2, -9.3], "optB88-vdW": [-3.0, -5.3, -6.9], "spread": [3.5, 2.9, 2.4]}}, "reactions": [{"equation": "Hf(NMe₂)₄ → C₈H₂₃HfN₄* + H*, by C–H scission", "note": "By r²SCAN+rVV10 at 150 °C its H could return within a second, so its rate holds only if that H is carried off.", "vibrations": "estimated", "over_its_transition_state_from_the_bound_molecule": {"log10_prefactor_per_second_at_250_C": 10.4, "log10_rate_constant_per_second": {"r²SCAN+rVV10": [-8.7, -5.1, -2.6], "rev-vdW-DF2": [-8.5, -4.9, -2.4], "optB88-vdW": [-9.1, -5.4, -2.9], "spread": [0.6, 0.5, 0.5]}}, "log10_rate_per_site_per_second_if_it_were_the_only_reaction": {"r²SCAN+rVV10": [-13.3, -11.7, -10.6], "rev-vdW-DF2": [-14.9, -13.0, -11.7], "optB88-vdW": [-12.1, -10.7, -9.8], "spread": [2.8, 2.3, 1.9]}}, {"equation": "Hf(NMe₂)₄ → Hf(NMe₂)₃* + NMe₂*, where the product has changes beyond this equation (1 N–H bond formed with the surface's H)", "vibrations": "estimated", "over_its_transition_state_from_the_bound_molecule": {"log10_prefactor_per_second_at_250_C": 9.5, "log10_rate_constant_per_second": {"r²SCAN+rVV10": [-16.7, -11.7, -8.3], "rev-vdW-DF2": [-16.8, -11.7, -8.3], "optB88-vdW": [-15.8, -10.9, -7.7], "spread": [1.0, 0.8, 0.6]}}, "log10_rate_per_site_per_second_if_it_were_the_only_reaction": {"r²SCAN+rVV10": [-21.2, -18.3, -16.3], "rev-vdW-DF2": [-23.2, -19.9, -17.6], "optB88-vdW": [-18.7, -16.3, -14.6], "spread": [4.5, 3.6, 3.0]}}, {"equation": "[C₇H₇N]H* + Hf(NMe₂)₄ → [C₇H₇N]Hf(NMe₂)₃* + HNMe₂, where the inhibitor's group is in square brackets", "vibrations": "estimated", "over_its_transition_state_from_the_bound_molecule": {"log10_prefactor_per_second_at_250_C": 10.7, "arrhenius_activation_energy_eV_at_250_C": {"r²SCAN+rVV10": 0.54, "rev-vdW-DF2": 0.56, "optB88-vdW": 0.6}, "log10_rate_constant_per_second": {"r²SCAN+rVV10": [4.2, 5.4, 6.3], "rev-vdW-DF2": [4.1, 5.3, 6.2], "optB88-vdW": [3.5, 4.9, 5.8], "spread": [0.7, 0.5, 0.5]}}, "log10_reverse_rate_constant_per_second": {"r²SCAN+rVV10": [8.5, 9.7, 10.6], "rev-vdW-DF2": [10.2, 11.1, 11.7], "optB88-vdW": [9.3, 10.4, 11.1], "spread": [1.7, 1.4, 1.1]}, "desorption_of_its_by_product": "at once", "log10_chance_that_a_colliding_molecule_reacts_before_it_leaves": {"r²SCAN+rVV10": [-4.5, -5.3, -5.8], "rev-vdW-DF2": [-6.5, -6.9, -7.1], "optB88-vdW": [-3.6, -4.6, -5.2], "spread": [2.9, 2.3, 1.9]}, "log10_rate_per_site_per_second_if_it_were_the_only_reaction": {"r²SCAN+rVV10": [-0.4, -1.2, -1.7], "rev-vdW-DF2": [-2.4, -2.8, -3.1], "optB88-vdW": [0.5, -0.5, -1.1], "spread": [2.9, 2.3, 2.0]}}]}}, "on_the_layer_with_one_molecule_missing": {"the_layer_alone": {"room_above_the_roomiest_site_Å": 4.8, "work_function_eV": 3.07, "dipole_e_Å": 1.62}, "binding": {"value": {"quantity": "adsorption energy of the whole precursor, which is negative where it binds", "eV": {"r²SCAN+rVV10": -1.16, "optB88-vdW": -0.86, "rev-vdW-DF2": -0.74}, "agreement": "The slab's 3 methods with dispersion agree on the sign, and span 0.42 eV, or 36% of r²SCAN+rVV10's value."}, "held_by": "bonding of its Hf to the face's W and bonding of its N to the face's W", "shortest_distances_Å": {"its N to the face's W": 2.35, "its Hf to the face's W": 3.16}, "height_of_its_Hf_above_the_undisturbed_layer's_highest_heavy_atom_Å": 0.8, "bader_charge_of_the_bound_molecule_e": -0.28}, "reactions": [{"sort": "scission of one of its C–H bonds", "equation": "Hf(NMe₂)₄ → C₈H₂₃HfN₄* + H*, by C–H scission", "outcome": "DFT converged a saddle, which in the learned potential leads from the whole precursor to the products. On the way in between the inhibitors, the potential found no hump that lay above both its own top of the reaction and a level 1.1 eV under the gas.", "values": [{"quantity": "energy of the saddle, from the layer and the gas apart", "eV": {"r²SCAN+rVV10": -0.8, "optB88-vdW": -0.44, "rev-vdW-DF2": -0.4}, "agreement": "The slab's 3 methods with dispersion agree on the sign, and span 0.40 eV, or 50% of r²SCAN+rVV10's value."}, {"quantity": "barrier, from the bound precursor to the saddle", "eV": {"r²SCAN+rVV10": 0.36, "optB88-vdW": 0.42, "rev-vdW-DF2": 0.34}, "agreement": "The slab's 3 methods with dispersion span 0.08 eV, or 22% of r²SCAN+rVV10's value."}, {"quantity": "that top less the same reaction's on the clean face, each from its own reactants apart, in its own cell and at its own best site, which needn't be the same one", "eV": {"r²SCAN+rVV10": 2.82, "optB88-vdW": 2.48, "rev-vdW-DF2": 2.64}, "agreement": "The slab's 3 methods with dispersion agree on the sign, and span 0.34 eV, or 12% of r²SCAN+rVV10's value."}, {"quantity": "reaction energy with all the products on the surface, from the layer and the gas apart", "eV": {"r²SCAN+rVV10": -2.25, "optB88-vdW": -1.79, "rev-vdW-DF2": -1.75}, "agreement": "The slab's 3 methods with dispersion agree on the sign, and span 0.50 eV, or 22% of r²SCAN+rVV10's value."}], "states": [{"state": "the reaction's top", "energy_eV": -0.8, "lengths_Å": {"C147–H153": 1.44, "H153–W81": 1.83, "C147–W81": 2.38}, "height_of_its_Hf_above_the_undisturbed_layer's_highest_heavy_atom_Å": 0.7, "bonded_neighbours_Å": {"W81": "H153 1.83, C147 2.38, 10 W at 2.68 to 3.19", "C147": "H151 1.10, H152 1.10, N146 1.43, W81 2.38", "H153": "W81 1.83"}, "bader_charges_e": {"W81": 0.22, "C147": 0.15, "H153": -0.14}, "work_function_eV": 2.78, "dipole_e_Å": 1.87}, {"state": "the products on the surface", "energy_eV": -2.25, "lengths_Å": {"C147–H153": 3.11, "H153–W81": 2.03, "C147–W81": 2.31}, "height_of_its_Hf_above_the_undisturbed_layer's_highest_heavy_atom_Å": 0.9, "bonded_neighbours_Å": {"W81": "H153 2.03, H152 2.08, C147 2.31, 10 W at 2.67 to 3.19", "C147": "H152 1.14, H151 1.16, N146 1.43, W82 2.23, W81 2.31, W77 2.39, Hf117 2.85", "H153": "W64 1.90, W84 2.03, W81 2.03"}, "bader_charges_e": {"W81": 0.25, "C147": -0.19, "H153": -0.5}, "work_function_eV": 3.05, "dipole_e_Å": 1.65}], "positions_Å": {"the reaction's top": "W78 -3.10 7.03 12.88; W81 -0.18 2.69 12.64; W82 -0.32 5.44 12.82; Hf117 -1.09 6.40 15.69; C118 -0.83 8.99 17.41; N119 -0.11 7.96 16.68; C120 1.28 8.08 17.07; H121 -0.46 9.99 17.15; H122 -0.70 8.88 18.50; H123 -1.90 8.98 17.22; H124 1.45 7.70 18.09; H125 1.96 7.55 16.40; H126 1.60 9.13 17.07; C127 -3.86 5.45 15.58; N128 -3.17 6.70 15.26; C129 -3.72 7.65 16.23; H130 -3.36 4.60 15.08; H131 -4.88 5.48 15.18; H132 -3.88 5.27 16.66; H133 -3.48 8.68 15.97; H134 -4.81 7.56 16.29; H135 -3.35 7.43 17.24; C136 -1.20 5.88 18.82; N137 -1.45 5.37 17.49; C138 -1.86 3.99 17.62; H139 -0.83 6.91 18.79; H140 -2.11 5.86 19.45; H141 -0.45 5.27 19.35; H142 -2.12 3.55 16.66; H143 -2.73 3.89 18.29; H144 -1.06 3.37 18.06; C145 1.21 4.86 15.78; N146 -0.04 4.67 15.04; C147 -0.23 3.25 14.95; H148 1.42 5.92 15.92; H149 2.07 4.45 15.22; H150 1.15 4.38 16.76; H151 -1.28 2.97 14.84; H152 0.21 2.72 15.80; H153 0.88 2.86 14.11"}}], "not_searched": ["No further reaction was searched, since in the learned potential the precursor reacts freely with the face itself."], "rates": {"celsius": [150, 250, 350], "gas_pressure_Pa": 10, "log10_collisions_with_a_site_per_second": [4.1, 4.1, 4.0], "the_whole_molecule": {"vibrations": "estimated", "entropy_of_adsorption_J_per_mol_K_at_250_C_and_1_bar": -334, "desorption": {"log10_rate_constant_per_second": {"r²SCAN+rVV10": [11.9, "at once", "at once"], "rev-vdW-DF2": ["at once", "at once", "at once"], "optB88-vdW": ["at once", "at once", "at once"]}}, "log10_share_of_sites_taken_if_it_did_not_react": {"r²SCAN+rVV10": [-7.7, -10.4, -12.1], "rev-vdW-DF2": [-12.8, -14.5, -15.6], "optB88-vdW": [-11.3, -13.3, -14.6], "spread": [5.1, 4.1, 3.5]}}, "reactions": [{"equation": "Hf(NMe₂)₄ → C₈H₂₃HfN₄* + H*, by C–H scission", "vibrations": "estimated", "over_its_transition_state_from_the_bound_molecule": {"log10_prefactor_per_second_at_250_C": 13.3, "arrhenius_activation_energy_eV_at_250_C": {"r²SCAN+rVV10": 0.32, "rev-vdW-DF2": 0.29, "optB88-vdW": 0.38}, "log10_rate_constant_per_second": {"r²SCAN+rVV10": [9.5, 10.2, 10.7], "rev-vdW-DF2": [9.8, 10.4, 10.9], "optB88-vdW": [8.8, 9.6, 10.2], "spread": [1.0, 0.8, 0.7]}}, "log10_reverse_rate_constant_per_second": {"r²SCAN+rVV10": [-5.6, -2.2, 0.2], "rev-vdW-DF2": [-4.4, -1.2, 1.0], "optB88-vdW": [-4.3, -1.2, 1.0], "spread": [1.3, 1.0, 0.8]}, "log10_chance_that_a_colliding_molecule_reacts_before_it_leaves": {"r²SCAN+rVV10": [-2.4, -4.3, -5.5], "rev-vdW-DF2": [-7.2, -8.1, -8.8], "optB88-vdW": [-6.7, -7.7, -8.4], "spread": [4.8, 3.8, 3.3]}, "log10_rate_per_site_per_second": {"r²SCAN+rVV10": [1.7, -0.2, -1.5], "rev-vdW-DF2": [-3.0, -4.1, -4.7], "optB88-vdW": [-2.5, -3.7, -4.4], "spread": [4.7, 3.9, 3.2]}}]}}, "run_times": ["annealing of the layer with the learned potential PET-MAD and D3(BJ), 2 runs (116 to 132 atoms): 217 to 440 s each on 16 vCPUs (AMD EPYC).", "search for the precursor's poses on the layer with the learned potential PET-MAD and D3(BJ), 2 runs (153 to 169 atoms): 1,223 to 1,470 s each on 16 vCPUs (AMD EPYC).", "search for the precursor's reaction in the layer with the learned potential PET-MAD and D3(BJ), 4 runs (153 to 169 atoms): 2,168 to 4,119 s each on 16 vCPUs (AMD EPYC).", "r²SCAN+rVV10 relaxation of a molecule in the DFT code, with the learned potential PET-MAD choosing the steps (37 atoms): 169 s on 16 vCPUs (AMD EPYC).", "r²SCAN+rVV10 single point of a molecule in the DFT code, with a search for lower electronic states (37 atoms): 47 s on 16 vCPUs (AMD EPYC).", "r²SCAN+rVV10 relaxation, with the learned potential PET-MAD choosing the steps, 16 runs (116 to 169 atoms): 60 to 1,919 s each on 16 vCPUs (AMD EPYC, Intel Xeon).", "anneals by molecular dynamics, and relaxations with a learned potential, and not DFT, 9 runs (153 to 169 atoms): 76 to 177 s each on one shared H100.", "r²SCAN+rVV10 single point, with a search for lower electronic states, 13 runs (116 to 169 atoms): 958 to 4,108 s each on 16 vCPUs (AMD EPYC, Intel Xeon).", "r²SCAN+rVV10 search for a saddle in the DFT code, with the learned potential PET-MAD choosing the steps, 6 runs (153 to 169 atoms): 396 to 3,057 s each on 16 vCPUs (AMD EPYC, Intel Xeon).", "r²SCAN+rVV10 relaxation of a molecule in the DFT code, with the learned potential PET-MAD choosing the steps (10 atoms): 28 s on 8 vCPUs (AMD EPYC).", "r²SCAN+rVV10 single point of a molecule in the DFT code, with a search for lower electronic states (10 atoms): 24 s on 8 vCPUs (AMD EPYC).", "rev-vdW-DF2 single point, with a search for lower electronic states, 13 runs (116 to 169 atoms): 551 to 2,116 s each on 16 vCPUs (AMD EPYC, Intel Xeon).", "optB88-vdW single point, with a search for lower electronic states, 13 runs (116 to 169 atoms): 472 to 2,023 s each on 16 vCPUs (AMD EPYC, Intel Xeon).", "rev-vdW-DF2 single point of a molecule in the DFT code, with a search for lower electronic states (37 atoms): 23 s on 16 vCPUs (AMD EPYC).", "optB88-vdW single point of a molecule in the DFT code, with a search for lower electronic states (37 atoms): 24 s on 16 vCPUs (AMD EPYC).", "rev-vdW-DF2 single point of a molecule in the DFT code, with a search for lower electronic states (10 atoms): 25 s on 8 vCPUs (Intel Xeon).", "optB88-vdW single point of a molecule in the DFT code, with a search for lower electronic states (10 atoms): 25 s on 8 vCPUs (Intel Xeon)."]}